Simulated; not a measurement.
{"formula": "KCu3Te2", "space_group": "C2/m", "property": "dielectric response", "method": {"name": "r²SCAN perturbation theory, at 0 K", "program": "dft", "known_error": "In our tests against measurements, in r²SCAN, electronic permittivities over 5, in transition metals' compounds, were typically 16% too high (12 crystals), and static ones under 20 in those compounds were 13% off (10, mostly measured at room temperature)."}, "notes": ["In our tests on crystals that have gaps under 1.5 eV and no Pb or Bi, the electronic permittivity was up to 40% off.", "Our six compounds of Cu had electronic permittivities 15 to 38% too high.", "The indices and the reflectance, at normal incidence, hold well below the gap and above the vibrations, and the polarisability is by Clausius and Mossotti's relation. A single permittivity is a mean over directions, and the single index and the reflectance follow from the mean electronic permittivity. The principal indices are listed lowest first, and the birefringence is their spread.", "Tensors have x along a and y in the plane of a and b, and a Born tensor is that of the atom at its site's listed position, with a row for each direction of the field. An element's sites are numbered in the structure's order.", "The listed frequencies are harmonic, at Γ and transverse, with each degenerate set given once. Stability away from Γ wasn't calculated.", "The values leave out spin–orbit coupling.", "The remaining notes are on the crystal's structure and ground state.", "r²SCAN puts Cu's and Ag's filled d levels too high, so such a compound's gap is typically 0.6 to 1.1 eV too narrow, and can close."], "caution": "Some of these results are doubtful; see the notes after them.", "values": {"static_permittivity": 14.0, "electronic_permittivity": 8.0, "ionic_permittivity": 5.98, "refractive_index": 2.83, "principal_refractive_indices": [2.508, 2.848, 3.1], "birefringence": 0.592, "reflectance_below_the_gap": 0.228, "electronic_polarisability_Å3_per_formula_unit": 23.6, "static_permittivity_tensor": [[10.5, 0, 0.3], [0, 20.1, 0], [0.3, 0, 11.3]], "electronic_permittivity_tensor": [[8.1, 0, 0.15], [0, 9.61, 0], [0.15, 0, 6.3]], "born_charges_e": [{"site": "K", "mean": 1.39, "tensor": [[1.13, 0, 0.05], [0, 1.06, 0], [0.02, 0, 2.0]]}, {"site": "Cu1", "mean": 0.59, "tensor": [[0.29, 0, 0.43], [0, 1.12, 0], [0.25, 0, 0.35]]}, {"site": "Cu2", "mean": 0.76, "tensor": [[0.86, 0, -0.22], [0, 1.02, 0], [0.02, 0, 0.4]]}, {"site": "Cu3", "mean": 0.81, "tensor": [[0.91, 0, -0.07], [0, 1.07, 0], [-0.04, 0, 0.46]]}, {"site": "Te1", "mean": -1.87, "tensor": [[-1.57, 0, 0.08], [0, -2.51, 0], [-0.19, 0, -1.52]]}, {"site": "Te2", "mean": -1.68, "tensor": [[-1.61, 0, -0.26], [0, -1.76, 0], [-0.06, 0, -1.68]]}], "infrared_active_frequencies_cm-1": [18, 41, 47, 53, 75, 84, 95, 99, 101, 110, 132, 157, 184, 192, 214], "permittivity_that_each_adds": [0.2, 0.54, 1.74, 0.24, 0.15, 0.05, 0.34, 0.16, 1.0, 1.1, 0.06, 0.25, 0.07, 0.09, 0.0], "other_optical_frequencies_cm-1": [29, 32, 48, 52, 60, 78, 83, 88, 94, 106, 115, 115, 124, 144, 160, 183, 193, 210], "highest_polar_longitudinal_frequency_cm-1": 214}, "structure": {"cell": {"a": 16.455, "b": 4.233, "c": 8.694, "beta": 111.02}, "sites": [["K", "4i", 0.1312, 0, 0.0438], ["Cu", "4i", 0.0863, 0, 0.4147], ["Cu", "4i", 0.3004, 0, 0.5227], ["Cu", "4i", 0.4173, 0, 0.4094], ["Te", "4i", 0.2034, 0, 0.6993], ["Te", "4i", 0.4782, 0, 0.7513]], "relaxed_in": "r²SCAN", "starting_structure": "a measured one from the Crystallography Open Database"}, "ground_state": {"method": "r²SCAN", "program": "dft", "energy_above_hull_meV_per_atom": 20, "magnetic_order": "none"}, "notes_on_the_results": {"notes": ["The k-mesh may be coarse for the vibrations. It wasn't refined further, since a small error in their forces would change the static permittivity by under 4%.", "The least direct gap is only 0.88 eV in r²SCAN, whose gaps are usually too narrow, so the electronic permittivity and the figures that grow with it may be too large. In our tests r²SCAN's ε∞ was 7% above measurement in GaAs, but 29% in Cu₂O, whose band edge has d states.", "Of the 5.98 that the ions add to the mean permittivity, 1.74 comes from the vibration at 47 cm⁻¹ (kinetic energy 59% Cu and 40% Te), 1.10 from that at 110 cm⁻¹ (85% K) and 1.00 from that at 101 cm⁻¹ (60% K, 23% Te and 18% Cu). The lowest vibration that adds 0.1 or more is at 18 cm⁻¹ (96% Cu), and adds 0.20. The polar vibrations' mean frequency, weighted by what each adds and taken over inverse squares, is 53 cm⁻¹.", "The lowest optical vibration's kinetic energy is 96% Cu, and the highest one's 85% Cu and 14% Te.", "The lowest frequency is too near zero to tell whether the crystal would distort, since for such a vibration a real one under 20 cm⁻¹ can't be told from an imaginary one.", "The structure's symmetry forbids piezoelectricity."]}, "run_times": {"this_property": ["r²SCAN DFPT Γ-point phonons, permittivity and Born charges with their ground state (12 atoms, 96 k-points, further k-points of its own for the field's response): 2.1 min on 16 vCPUs (Intel Xeon)."]}}